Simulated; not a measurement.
{"series": "exchange with a surface group, as the crystal changes (reaction: PH₃(g) + Cl* → PH₂* + HCl(g); face: (001)-β2(2×4); cover of the other sites: none; site: a threefold atom at the trench's edge and the dimer atom that it bears; other atom's group: H)", "what_changes": "the crystal", "about": "These values are gathered from the members' own records, and the series may have further members that aren't given here. A pair of members is compared in the methods that have both. The methods disagree on it if two put it in opposite orders, each by more than any stated margin, and it's otherwise too close to tell if one is within that margin. Signs are counted likewise. A percentage is null where the mean size is within the margin. Agreement between methods doesn't show that they're right.", "quantities": [{"quantity": "the barrier from the lowest earlier minimum on the surface to the saddle, in eV", "methods_and_checks": ["Plane-wave PAW DFT on slabs in the DFT code, with no zero-point terms. A learned potential proposed the structures, r²SCAN+rVV10 converged them, and any other method is a single point on those. This sort of step hasn't been checked against measurements. Where 17 of our saddles' energies from the gas were set against experiments, mostly for small molecules on silicon and metals, r²SCAN+rVV10 was off by 0.38 eV on average (70% of their mean size), and too low in 16. On the same structures the error was 0.30 eV (55%) in rev-vdW-DF2, 0.28 eV (51%) in RPBE. RPBE has no dispersion term, so can put a state that dispersion binds, as it does a large adsorbed molecule, far too high. The methods' agreement is therefore also counted without it."], "members": [{"member": "GaAs, at a surface Ga atom at the trench's edge", "note": "Its own record lists a doubt. It counts from the gas bound at another site. Its largest rise ends at a product far above its lowest.", "r²SCAN+rVV10": 2.1, "HSE06-D3(BJ)": 2.16, "rev-vdW-DF2": 1.89, "RPBE": 1.93, "ωB97M-V": 2.37}, {"member": "InAs, at a surface In atom at the trench's edge", "note": "Its own record lists a doubt. Its saddle is very loose, or another motion's.", "r²SCAN+rVV10": 1.33, "HSE06-D3(BJ)": 1.33, "rev-vdW-DF2": 1.18, "RPBE": 1.25}], "agreement": {"margin": 0.03, "all methods but RPBE": {"on_each_member's_sign": {"agree": 2, "disagree": 0}, "on_each_pair's_order": {"agree": 1, "disagree": 0}}, "all methods": {"on_each_member's_sign": {"agree": 2, "disagree": 0}, "on_each_pair's_order": {"agree": 1, "disagree": 0}}, "HSE06-D3(BJ) against r²SCAN+rVV10": {"on_each_member's_sign": {"agree": 2, "disagree": 0}, "on_each_pair's_order": {"agree": 1, "disagree": 0}, "mean_difference": 0.03, "mean_absolute_difference_as_percent_of_the_mean_size": 1.7, "mean_absolute_difference_in_changes_between_members_as_percent_of_their_mean_size": 7.8}, "rev-vdW-DF2 against r²SCAN+rVV10": {"on_each_member's_sign": {"agree": 2, "disagree": 0}, "on_each_pair's_order": {"agree": 1, "disagree": 0}, "mean_difference": -0.18, "mean_absolute_difference_as_percent_of_the_mean_size": 10.5, "mean_absolute_difference_in_changes_between_members_as_percent_of_their_mean_size": 7.8}, "RPBE against r²SCAN+rVV10": {"on_each_member's_sign": {"agree": 2, "disagree": 0}, "on_each_pair's_order": {"agree": 1, "disagree": 0}, "mean_difference": -0.125, "mean_absolute_difference_as_percent_of_the_mean_size": 7.3, "mean_absolute_difference_in_changes_between_members_as_percent_of_their_mean_size": 11.7}}}, {"quantity": "the largest rise on the whole way from the reactants to the products, any desorption included, in eV", "methods_and_checks": ["Plane-wave PAW DFT on slabs in the DFT code, with no zero-point terms. A learned potential proposed the structures, r²SCAN+rVV10 converged them, and any other method is a single point on those. This sort of step hasn't been checked against measurements. Where 17 of our saddles' energies from the gas were set against experiments, mostly for small molecules on silicon and metals, r²SCAN+rVV10 was off by 0.38 eV on average (70% of their mean size), and too low in 16. On the same structures the error was 0.30 eV (55%) in rev-vdW-DF2, 0.28 eV (51%) in RPBE. RPBE has no dispersion term, so can put a state that dispersion binds, as it does a large adsorbed molecule, far too high. The methods' agreement is therefore also counted without it."], "members": [{"member": "GaAs, at a surface Ga atom at the trench's edge", "note": "Its own record lists a doubt. It counts from the gas bound at another site. Its largest rise ends at a product far above its lowest.", "r²SCAN+rVV10": 2.27, "HSE06-D3(BJ)": 2.32, "rev-vdW-DF2": 1.96, "RPBE": 1.93, "ωB97M-V": 2.37}, {"member": "InAs, at a surface In atom at the trench's edge", "note": "Its own record lists a doubt.", "r²SCAN+rVV10": 1.94, "HSE06-D3(BJ)": 1.98, "rev-vdW-DF2": 1.69, "RPBE": 1.31}], "agreement": {"margin": 0.03, "all methods but RPBE": {"on_each_member's_sign": {"agree": 2, "disagree": 0}, "on_each_pair's_order": {"agree": 1, "disagree": 0}}, "all methods": {"on_each_member's_sign": {"agree": 2, "disagree": 0}, "on_each_pair's_order": {"agree": 1, "disagree": 0}}, "HSE06-D3(BJ) against r²SCAN+rVV10": {"on_each_member's_sign": {"agree": 2, "disagree": 0}, "on_each_pair's_order": {"agree": 1, "disagree": 0}, "mean_difference": 0.045, "mean_absolute_difference_as_percent_of_the_mean_size": 2.1, "mean_absolute_difference_in_changes_between_members_as_percent_of_their_mean_size": 3.0}, "rev-vdW-DF2 against r²SCAN+rVV10": {"on_each_member's_sign": {"agree": 2, "disagree": 0}, "on_each_pair's_order": {"agree": 1, "disagree": 0}, "mean_difference": -0.28, "mean_absolute_difference_as_percent_of_the_mean_size": 13.3, "mean_absolute_difference_in_changes_between_members_as_percent_of_their_mean_size": 18.2}, "RPBE against r²SCAN+rVV10": {"on_each_member's_sign": {"agree": 2, "disagree": 0}, "on_each_pair's_order": {"agree": 1, "disagree": 0}, "mean_difference": -0.485, "mean_absolute_difference_as_percent_of_the_mean_size": 23.0, "mean_absolute_difference_in_changes_between_members_as_percent_of_their_mean_size": 87.9}}}, {"quantity": "the saddle's energy from the gas, in eV", "methods_and_checks": ["Plane-wave PAW DFT on slabs in the DFT code, with no zero-point terms. A learned potential proposed the structures, r²SCAN+rVV10 converged them, and any other method is a single point on those. This sort of step hasn't been checked against measurements. Where 17 of our saddles' energies from the gas were set against experiments, mostly for small molecules on silicon and metals, r²SCAN+rVV10 was off by 0.38 eV on average (70% of their mean size), and too low in 16. On the same structures the error was 0.30 eV (55%) in rev-vdW-DF2, 0.28 eV (51%) in RPBE. RPBE has no dispersion term, so can put a state that dispersion binds, as it does a large adsorbed molecule, far too high. The methods' agreement is therefore also counted without it."], "members": [{"member": "GaAs, at a surface Ga atom at the trench's edge", "note": "Its own record lists a doubt. Its largest rise ends at a product far above its lowest.", "r²SCAN+rVV10": 1.12, "HSE06-D3(BJ)": 1.06, "rev-vdW-DF2": 1.12, "RPBE": 1.7, "ωB97M-V": 1.42}, {"member": "InAs, at a surface In atom at the trench's edge", "note": "Its own record lists a doubt. Its saddle is very loose, or another motion's.", "r²SCAN+rVV10": 0.5, "HSE06-D3(BJ)": 0.36, "rev-vdW-DF2": 0.52, "RPBE": 1.07}], "agreement": {"margin": 0.03, "all methods but RPBE": {"on_each_member's_sign": {"agree": 2, "disagree": 0}, "on_each_pair's_order": {"agree": 1, "disagree": 0}}, "all methods": {"on_each_member's_sign": {"agree": 2, "disagree": 0}, "on_each_pair's_order": {"agree": 1, "disagree": 0}}, "HSE06-D3(BJ) against r²SCAN+rVV10": {"on_each_member's_sign": {"agree": 2, "disagree": 0}, "on_each_pair's_order": {"agree": 1, "disagree": 0}, "mean_difference": -0.1, "mean_absolute_difference_as_percent_of_the_mean_size": 12.3, "mean_absolute_difference_in_changes_between_members_as_percent_of_their_mean_size": 12.9}, "rev-vdW-DF2 against r²SCAN+rVV10": {"on_each_member's_sign": {"agree": 2, "disagree": 0}, "on_each_pair's_order": {"agree": 1, "disagree": 0}, "mean_difference": 0.01, "mean_absolute_difference_as_percent_of_the_mean_size": 1.2, "mean_absolute_difference_in_changes_between_members_as_percent_of_their_mean_size": 3.2}, "RPBE against r²SCAN+rVV10": {"on_each_member's_sign": {"agree": 2, "disagree": 0}, "on_each_pair's_order": {"agree": 1, "disagree": 0}, "mean_difference": 0.575, "mean_absolute_difference_as_percent_of_the_mean_size": 71.0, "mean_absolute_difference_in_changes_between_members_as_percent_of_their_mean_size": 1.6}}}, {"quantity": "the adsorption energy, in eV", "methods_and_checks": ["Plane-wave PAW DFT on slabs in the DFT code, with no zero-point terms. A learned potential proposed the structures, r²SCAN+rVV10 converged them, and any other method is a single point on those. This sort of step hasn't been checked against measurements. Where 17 of our saddles' energies from the gas were set against experiments, mostly for small molecules on silicon and metals, r²SCAN+rVV10 was off by 0.38 eV on average (70% of their mean size), and too low in 16. On the same structures the error was 0.30 eV (55%) in rev-vdW-DF2, 0.28 eV (51%) in RPBE. RPBE has no dispersion term, so can put a state that dispersion binds, as it does a large adsorbed molecule, far too high. The methods' agreement is therefore also counted without it."], "members": [{"member": "GaAs, at a surface Ga atom at the trench's edge", "note": "Its own record lists a doubt. Its largest rise ends at a product far above its lowest.", "r²SCAN+rVV10": -0.97, "HSE06-D3(BJ)": -1.1, "rev-vdW-DF2": -0.77, "RPBE": -0.23, "ωB97M-V": -0.95}, {"member": "InAs, at a surface In atom at the trench's edge", "note": "Its own record lists a doubt.", "r²SCAN+rVV10": -0.83, "HSE06-D3(BJ)": -0.97, "rev-vdW-DF2": -0.66, "RPBE": -0.18}], "agreement": {"margin": 0.03, "all methods but RPBE": {"on_each_member's_sign": {"agree": 2, "disagree": 0}, "on_each_pair's_order": {"agree": 1, "disagree": 0}}, "all methods": {"on_each_member's_sign": {"agree": 2, "disagree": 0}, "on_each_pair's_order": {"agree": 1, "disagree": 0}}, "HSE06-D3(BJ) against r²SCAN+rVV10": {"on_each_member's_sign": {"agree": 2, "disagree": 0}, "on_each_pair's_order": {"agree": 1, "disagree": 0}, "mean_difference": -0.135, "mean_absolute_difference_as_percent_of_the_mean_size": 15.0, "mean_absolute_difference_in_changes_between_members_as_percent_of_their_mean_size": 7.1}, "rev-vdW-DF2 against r²SCAN+rVV10": {"on_each_member's_sign": {"agree": 2, "disagree": 0}, "on_each_pair's_order": {"agree": 1, "disagree": 0}, "mean_difference": 0.185, "mean_absolute_difference_as_percent_of_the_mean_size": 20.6, "mean_absolute_difference_in_changes_between_members_as_percent_of_their_mean_size": 21.4}, "RPBE against r²SCAN+rVV10": {"on_each_member's_sign": {"agree": 2, "disagree": 0}, "on_each_pair's_order": {"agree": 1, "disagree": 0}, "mean_difference": 0.695, "mean_absolute_difference_as_percent_of_the_mean_size": 77.2, "mean_absolute_difference_in_changes_between_members_as_percent_of_their_mean_size": 64.3}}}, {"quantity": "the reaction energy, in eV", "methods_and_checks": ["Plane-wave PAW DFT on slabs in the DFT code, with no zero-point terms. A learned potential proposed the structures, r²SCAN+rVV10 converged them, and any other method is a single point on those. This sort of step hasn't been checked against measurements. Where 17 of our saddles' energies from the gas were set against experiments, mostly for small molecules on silicon and metals, r²SCAN+rVV10 was off by 0.38 eV on average (70% of their mean size), and too low in 16. On the same structures the error was 0.30 eV (55%) in rev-vdW-DF2, 0.28 eV (51%) in RPBE. RPBE has no dispersion term, so can put a state that dispersion binds, as it does a large adsorbed molecule, far too high. The methods' agreement is therefore also counted without it."], "members": [{"member": "GaAs, at a surface Ga atom at the trench's edge", "note": "Its own record lists a doubt. Its largest rise ends at a product far above its lowest.", "r²SCAN+rVV10": 0.66, "HSE06-D3(BJ)": 0.56, "rev-vdW-DF2": 0.62, "RPBE": 0.7, "ωB97M-V": 0.66}, {"member": "InAs, at a surface In atom at the trench's edge", "note": "Its own record lists a doubt.", "r²SCAN+rVV10": 0.69, "HSE06-D3(BJ)": 0.58, "rev-vdW-DF2": 0.63, "RPBE": 0.72}], "agreement": {"margin": 0.03, "all methods but RPBE": {"on_each_member's_sign": {"agree": 2, "disagree": 0}, "on_each_pair's_order": {"agree": 0, "disagree": 0, "too_close_to_tell": 1}}, "all methods": {"on_each_member's_sign": {"agree": 2, "disagree": 0}, "on_each_pair's_order": {"agree": 0, "disagree": 0, "too_close_to_tell": 1}}, "HSE06-D3(BJ) against r²SCAN+rVV10": {"on_each_member's_sign": {"agree": 2, "disagree": 0}, "on_each_pair's_order": {"agree": 0, "disagree": 0, "too_close_to_tell": 1}, "mean_difference": -0.105, "mean_absolute_difference_as_percent_of_the_mean_size": 15.6, "mean_absolute_difference_in_changes_between_members_as_percent_of_their_mean_size": null}, "rev-vdW-DF2 against r²SCAN+rVV10": {"on_each_member's_sign": {"agree": 2, "disagree": 0}, "on_each_pair's_order": {"agree": 0, "disagree": 0, "too_close_to_tell": 1}, "mean_difference": -0.05, "mean_absolute_difference_as_percent_of_the_mean_size": 7.4, "mean_absolute_difference_in_changes_between_members_as_percent_of_their_mean_size": null}, "RPBE against r²SCAN+rVV10": {"on_each_member's_sign": {"agree": 2, "disagree": 0}, "on_each_pair's_order": {"agree": 0, "disagree": 0, "too_close_to_tell": 1}, "mean_difference": 0.035, "mean_absolute_difference_as_percent_of_the_mean_size": 5.2, "mean_absolute_difference_in_changes_between_members_as_percent_of_their_mean_size": null}}}]}